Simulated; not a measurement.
{"formula": "MgSnP2", "space_group": "I-42d", "property": "point defect", "of": {"defect": "interstitial H"}, "method": {"name": "HSE06 supercell at one k-point, with the atoms held where r²SCAN left them after a search in PBEsol, and corrected for its size", "program": "VASP 6.6.1, with our DFT code for the band gap and the permittivities, and pydefect 0.10.1 for the correction", "known_error": "Hydrogen's levels were 0.09 eV from measured ones on average in eight semiconductors."}, "notes": ["Charges from +1 to −3 were calculated, in a supercell of 48 atoms whose images lie 11.0 Å apart. There, at one mean-value k-point, away from Γ, VASP relaxed 18 defect structures with PBEsol, and then, with r²SCAN, the best at each charge that the defect held. A relaxation stops, often at its first step in the second functional, once it is predicted to gain under 4 meV more in the first or 8 meV in the second, and that gain is counted. One that runs out of steps may have up to 50 meV left. The size correction (after Kumagai and Oba) uses a static permittivity of 10.4 to 11.1 by axis.", "VASP then ran HSE06 on four of the defect's structures and on the perfect cell, with the atoms held. Those are the states that were stable in r²SCAN or might become so, and the hybrid hasn't tested any other charge. The valence-band top is the perfect cell's highest level, moved by r²SCAN's step from its k-point to the true top, and the gap of 2.1 eV is HSE06's by our DFT code. These values leave out spin–orbit coupling, which hardly changes the ground state's gap.", "Only its likeliest places were calculated, so a lower one may have been missed. Only the nearest neighbours are listed, so longer bonds may be left out.", "The remaining notes are on the crystal's structure and ground state.", "The gap in r²SCAN is typically 20 to 30% too narrow, by our tests."], "values": {"host_band_gap_eV": 2.09, "stable_charges": [1, -1], "transition_levels": [{"charges": "+1/-1", "above_valence_band_eV": 1.56, "below_conduction_band_eV": 0.54}]}, "structure": {"cell": {"a": 5.901, "c": 11.496}, "sites": [["Mg", "4a", 0, 0, 0], ["Sn", "4b", 0, 0, 0.5], ["P", "8d", 0.2537, 0.25, 0.125]], "relaxed_in": "r²SCAN", "starting_structure": "a calculated one from the Materials Project"}, "ground_state": {"method": "r²SCAN", "program": "our DFT code", "energy_above_hull_meV_per_atom": 0, "magnetic_order": "none"}, "notes_on_the_results": {"notes": ["As the Fermi level rises through the gap, the defect's charge goes from +1 to −1. (+1/−1) lies 1.56 eV above the valence-band top and 0.54 eV below the conduction-band bottom. It takes more than one electron at once (negative U), and there the charge 0 lies 0.34 eV higher.", "Counting from the valence-band top, the study from r²SCAN's energies, in the same gap, has (+1/−1) at 1.49 eV.", "At a charge of +1, it has 1 P at 1.43 Å. At a charge of −1, it has 1 Sn at 1.98 Å and 2 Mg at 2.25 to 2.29 Å."]}, "run_times": {"this_property": ["Our DFT code, r²SCAN single point (8 atoms, 75 k-points): 9 s on 4 vCPUs (Intel Xeon Platinum 8488C).", "Our DFT code, HSE06 single point with band energies (8 atoms, 75 k-points, bands at 3 k-points): 26 s on 16 vCPUs (AMD EPYC).", "Our DFT code, r²SCAN single point with band energies (8 atoms, 5×5×5 k-mesh, bands at 4 k-points): 4 s on 4 vCPUs (AMD EPYC 9R45).", "Our DFT code, r²SCAN DFPT Γ-point phonons, permittivity and Born charges with their ground state (8 atoms, 75 k-points, 7×7×7 k-mesh for the density and further k-points of its own for the field's response): 73 s on 4 vCPUs (Intel Xeon 6975P-C).", "pydefect, finite-size charge corrections, 30 runs: 2 to 4 s each on 4 vCPUs, summing to 68 s.", "Its runs, timed or not, include those on the perfect crystal, and the semilocal search for the defect's structures."]}}